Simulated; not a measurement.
{"formula": "Sr2PtSi3", "space_group": "Fmmm", "property": "relaxed structure and formation energy", "method": {"name": "r²SCAN", "program": "dft", "known_error": "On alloys and other crystals with few anions or none in our tests, it missed measured formation enthalpies by 0.05 eV per atom and volumes by 1.5% on average. Its competing phases and elements may have used one too. Put on one zero, their energies agreed within 0.13 meV per atom in nine of ten, but about one magnetic run in fifty ended in another state."}, "notes": ["A learned potential took the relaxation's first steps, and DFT finished it. No distortion of lower symmetry was looked for, except any that an order of spins or orbitals brings, so the crystal may be unstable against one.", "The values with spin–orbit coupling rest on a further run, with no atom moved. All the others leave it out.", "The hull is built from a list of measured and predicted phases of these elements, in the same method. Most of those were relaxed by a learned potential and then loosely by DFT, which in a few left the potential's cell as it was.", "In our tests the cohesive energies of 22 transition metals missed by 0.4 eV per atom on average, and a compound carries its elements' errors in proportion.", "The states at the Fermi level are averaged over about 0.1 eV.", "A label such as Sr1 counts that element's sites, in the structure's order.", "The formation energy is relative to fcc Sr (ferromagnetic in r²SCAN, unlike the real metal; the moments lower that metal by about 8 meV per Sr atom), fcc Pt and diamond Si.", "Our list of phases has no other structure of this formula, so none was compared."], "structure": {"cell": {"a": 8.276, "b": 9.339, "c": 14.334}, "sites": [["Sr", "8f", 0.25, 0.25, 0.25], ["Sr", "8h", 0, 0.2466, 0], ["Pt", "8i", 0, 0, 0.167], ["Si", "8i", 0, 0, 0.3328], ["Si", "16n", 0.2493, 0, 0.0839]], "relaxed_in": "r²SCAN", "before_relaxation": {"source": "a calculated one from the Alexandria database", "space_group": "Fmmm", "cell": {"a": 8.303, "b": 9.35, "c": 14.397}, "sites": [["Sr", "8f", 0.25, 0.25, 0.25], ["Sr", "8h", 0, 0.2474, 0], ["Pt", "8i", 0, 0, 0.167], ["Si", "8i", 0, 0, 0.3332], ["Si", "16n", 0.2497, 0, 0.0835]]}}, "values": {"formation_energy_eV_per_atom": -0.817, "energy_above_hull_meV_per_atom": 0, "cohesive_energy_eV_per_atom": 4.7, "band_gap_eV": 0.0, "states_at_fermi_level_per_eV_per_atom": 0.35, "unenhanced_sommerfeld_coefficient_mJ_per_K2_per_mol_of_atoms": 0.84, "density_g_per_cm3": 5.45, "volume_Å3_per_atom": 23.08, "magnetic_order": "none", "formation_energy_with_spin_orbit_eV_per_atom": -0.81, "band_gap_with_spin_orbit_eV": 0.0, "states_at_fermi_level_with_spin_orbit_per_eV_per_atom": 0.35, "dimensions_of_bonding": 3, "is_polar": false, "nearest_neighbours_Å": {"Pt–Si": 2.38, "Sr–Si": 3.32}, "neighbours": {"Sr1": "8 Si (4 at 3.33 and 4 at 3.34 Å) and 4 Pt at 3.34 Å", "Sr2": "10 Si (4 at 3.32 and 6 at 3.37 Å) and 2 Pt at 3.32 Å", "Pt": "3 Si at 2.38 Å and 6 Sr (2 at 3.32 and 4 at 3.34 Å)", "Si1": "1 Pt at 2.38 Å, 2 Si at 2.39 Å and 6 Sr (4 at 3.34 and 2 at 3.37 Å)", "Si2": "1 Pt at 2.38 Å, 2 Si at 2.39 and 2.41 Å and 6 Sr (2 at 3.32, 2 at 3.33 and 2 at 3.37 Å)"}, "lowest_mixture_of_other_formulas": [{"formula": "Sr3Pt2Si4", "space_group": "C2/m", "share_of_atoms": 0.75, "formation_energy_eV_per_atom": -0.886, "structure_is_from": "Alexandria"}, {"formula": "SrSi2", "space_group": "P4_132", "share_of_atoms": 0.25, "formation_energy_eV_per_atom": -0.424, "structure_is_from": "the Materials Project"}], "energy_above_that_mixture_meV_per_atom": -46}, "notes_on_the_results": {"notes": ["The relaxed crystal is itself among the listed phases, one from Alexandria.", "No moments survive from a start with parallel spins."]}, "run_times": {"relaxation_and_ground_state": ["The learned potential PET-MAD, first guess at the structure, which DFT may not use (12 atoms): 10 s on 4 vCPUs (AMD EPYC).", "r²SCAN single point, 3 runs (12 atoms): from 12 s (128 k-points, light settings) to 18 s (128 k-points, spin-polarised, light settings) on 4 vCPUs (AMD EPYC), summing to 44 s.", "r²SCAN single point (12 atoms, 360 k-points): 10 s on 16 vCPUs (AMD EPYC).", "r²SCAN relaxation, 2 runs (12 atoms, 5 steps): 9 s (147 k-points) and 17 s (360 k-points) on 16 vCPUs (AMD EPYC).", "r²SCAN single point with band energies (12 atoms, 189 k-points, bands at 136 k-points): 14 s on 16 vCPUs (AMD EPYC).", "r²SCAN single point with density of states (12 atoms, 75 k-points, 600-point k-mesh for the density of states): 11 s on 16 vCPUs (AMD EPYC).", "r²SCAN+SOC single point with density of states (12 atoms, 75 k-points, 600-point k-mesh for the density of states): 29 s on 16 vCPUs (AMD EPYC).", "Together these used 28 vCPU-minutes."]}}